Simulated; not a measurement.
{"formula": "Sc4SbTe3", "space_group": "I4/mmm", "property": "relaxed structure and formation energy", "method": {"name": "r²SCAN+rVV10", "program": "dft", "known_error": "On compounds with a large volume per atom in our tests, it missed measured formation enthalpies by 0.06 eV per atom and volumes by 1.7% on average. Its competing phases and elements may have used any of our builds. Put on one zero, their energies agreed within 0.13 meV per atom in nine of ten, but about one magnetic run in fifty ended in another state."}, "notes": ["A learned potential took the relaxation's first steps, and DFT finished it. No distortion of lower symmetry was looked for, except any that an order of spins or orbitals brings, so the crystal may be unstable against one.", "The values with spin–orbit coupling rest on a further run, with no atom moved. All the others leave it out.", "The hull is built from a list of measured and predicted phases of these elements, in the same method. Most of those were relaxed by a learned potential and then loosely by DFT, which in a few left the potential's cell as it was.", "In our tests the cohesive energies of 22 transition metals missed by 0.4 eV per atom on average, and a compound carries its elements' errors in proportion.", "The states at the Fermi level are averaged over about 0.1 eV.", "A label such as Sc1 counts that element's sites, in the structure's order.", "The formation energy is relative to hcp Sc (ferromagnetic in r²SCAN+rVV10, unlike the real metal; the moments lower that metal by about 40 meV per Sc atom), rhombohedral Sb and trigonal Te.", "Our list of phases has no other structure of this formula, so none was compared."], "values": {"formation_energy_eV_per_atom": -1.274, "energy_above_hull_meV_per_atom": 50, "cohesive_energy_eV_per_atom": 4.67, "band_gap_eV": 0.0, "states_at_fermi_level_per_eV_per_atom": 0.58, "unenhanced_sommerfeld_coefficient_mJ_per_K2_per_mol_of_atoms": 1.36, "density_g_per_cm3": 5.65, "volume_Å3_per_atom": 25.16, "magnetic_order": "none", "formation_energy_with_spin_orbit_eV_per_atom": -1.267, "band_gap_with_spin_orbit_eV": 0.0, "states_at_fermi_level_with_spin_orbit_per_eV_per_atom": 0.58, "dimensions_of_bonding": 3, "is_polar": false, "nearest_neighbours_Å": {"Sc–Sb": 2.84, "Sc–Te": 2.93}, "neighbours": {"Sc1": "2 Sb at 2.93 Å and 4 Te at 2.93 Å", "Sc2": "1 Sb at 2.84 Å and 5 Te (4 at 2.93 and 1 at 3.03 Å)", "Sb": "6 Sc (2 at 2.84 and 4 at 2.93 Å) [octahedron]", "Te1": "6 Sc (4 at 2.93 and 2 at 3.03 Å)", "Te2": "6 Sc at 2.93 Å"}, "lowest_mixture_of_other_formulas": [{"formula": "ScTe", "space_group": "P6_3/mmc", "share_of_atoms": 0.5, "formation_energy_eV_per_atom": -1.363, "structure_is_from": "the Materials Project"}, {"formula": "Sc2SbTe", "space_group": "P6_3/mmc", "share_of_atoms": 0.5, "formation_energy_eV_per_atom": -1.286, "structure_is_by_analogy": true}], "energy_above_that_mixture_meV_per_atom": 50}, "structure": {"cell": {"a": 5.857, "c": 11.736}, "sites": [["Sc", "4c", 0, 0.5, 0], ["Sc", "4e", 0, 0, 0.2422], ["Sb", "2a", 0, 0, 0], ["Te", "2b", 0, 0, 0.5], ["Te", "4d", 0, 0.5, 0.25]], "relaxed_in": "r²SCAN+rVV10", "before_relaxation": {"source": "a calculated one from the Alexandria database", "space_group": "I4/mmm", "cell": {"a": 5.881, "c": 11.817}, "sites": [["Sc", "4c", 0, 0.5, 0], ["Sc", "4e", 0, 0, 0.2421], ["Sb", "2a", 0, 0, 0], ["Te", "2b", 0, 0, 0.5], ["Te", "4d", 0, 0.5, 0.25]]}}, "notes_on_the_results": {"notes": ["Through its 4 Te, Sc1 shares edges with 4 Sc, and corners with 12 Sc (Sc–Te–Sc 88 to 180°). Through its 5 Te, Sc2 shares edges with 8 Sc, and corners with 9 Sc (Sc–Te–Sc 88 to 180°). That count leaves out Sb.", "The relaxed crystal is itself among the listed phases, one from Alexandria.", "No lower state came from starting with parallel or opposed spins."]}, "run_times": {"relaxation_and_ground_state": ["The learned potential PET-MAD, first guess at the structure, which DFT may not use (8 atoms): 12 s on 4 vCPUs (Intel Xeon).", "r²SCAN+rVV10 single point, 9 runs (8 atoms): from 8 s (144 k-points, light settings) to 23 s (144 k-points, spin-polarised, light settings) on 4 vCPUs (AMD EPYC), summing to 1.9 min.", "r²SCAN+rVV10 single point, 3 runs (16 atoms, 72 k-points, spin-polarised, light settings): 7 to 9 s each on 16 vCPUs (AMD EPYC), summing to 24 s.", "r²SCAN+rVV10 relaxation (8 atoms, 200 k-points, 5 steps): 6 s on 16 vCPUs (AMD EPYC).", "r²SCAN+rVV10 single point with band energies (8 atoms, 245 k-points, bands at 105 k-points): 10 s on 16 vCPUs (AMD EPYC).", "r²SCAN+rVV10 single point with density of states (8 atoms, 5×5×5 k-mesh, 10×10×10 k-mesh for the density of states): 6 s on 16 vCPUs (AMD EPYC).", "r²SCAN+rVV10+SOC single point with density of states (8 atoms, 5×5×5 k-mesh, 10×10×10 k-mesh for the density of states): 22 s on 16 vCPUs (AMD EPYC).", "Together these used 27 vCPU-minutes."]}}